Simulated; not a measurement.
{"formula": "CePd2Zn3", "space_group": "P6/mmm", "property": "phonon-limited electrical resistivity", "method": {"name": "An attempt at harmonic phonons and their coupling to the electrons by linear response in r²SCAN, without spin–orbit coupling, and then at the Boltzmann equation, whose result our own script scales to the converged plasma energy", "program": "dft", "known_error": "In our tests it gave 0.35 to 1.6 times the measured resistivities of 37 compounds, and typically 0.85 times, but no crystal in those tests has f electrons among its bands."}, "notes": ["The remaining notes are on the crystal's structure and ground state.", "r²SCAN leaves the 4f electron of trivalent Ce at the Fermi level, which can make an insulator a metal. A partly filled 4f shell has several states in r²SCAN, and a calculation can end in one that is up to 0.1 eV per atom above the lowest.", "r²SCAN can give a metal moments that are too large, or that the real one lacks, and can choose the wrong order."], "caution": "Some of these results are doubtful; see the notes after them.", "structure": {"cell": {"a": 5.348, "c": 4.291}, "sites": [["Ce", "1a", 0, 0, 0], ["Pd", "2c", "1/3", "2/3", 0], ["Zn", "3g", 0.5, 0, 0.5]], "relaxed_in": "r²SCAN", "starting_structure": "a calculated one from the Materials Project"}, "values": {"resistivity_300K_microohm_cm": null}, "ground_state": {"method": "r²SCAN", "program": "dft", "energy_above_hull_meV_per_atom": 0, "magnetic_order": "ferromagnetic", "kind_of_order_is_decided_in_this_method": false}, "notes_on_the_results": {"notes": ["Those differ slightly, which adds to the error of any difference between the runs, and can by itself fail a check.", "No value is given. The ground state has moments, which a run in PBEsol didn't keep, and this calculation is of the crystal without them.", "The run's numbers follow all the same. They may be far off.", "The DFT code relaxed the crystal again in r²SCAN, where its volume is 2.1% smaller and its cell's proportions change by 3%. Linear response gave its harmonic phonons and their coupling to the electrons, on a mesh that stands for a supercell 17 Å wide. The electrons' smearing of 0.4 eV, with which the phonons were calculated, can hide a weak charge-density wave. For the sums over the Fermi surface, the phonons and their coupling were interpolated onto a much denser mesh.", "By the Boltzmann equation, phonons give a perfect crystal 48.3 μΩ cm at 300 K, as the inverse of its mean conductivity. It is 55.7 in the plane of a and b, and 38.2 along c.", "Carriers, in r²SCAN: a plasma energy of 4.32 eV, 1.34 states per eV per atom at the Fermi level, and a root mean square speed of 0.30 × 10⁶ m/s. The plasma energy is a root mean square over directions. It is 3.93 in the plane of a and b, and 5.01 along c.", "Scattering: λ = 0.84, and λ_tr = 0.91 with each collision counted by how much it turns the current. Half of λ_tr comes from phonons under 12.6 meV. The lifetime, by Drude's formula, is 5.42 fs.", "In μΩ cm, the resistivity is 1207 λ_tr over the square of the plasma energy in eV, times 0.97 for how fully 300 K excites the phonons, and times 0.84 for the rest: the current favours the states that scatter least, and the bands change within kT of the Fermi level. With only the temperature and the phonons' excitation changed, as in Ziman's formula, it rises by 0.351% per K at 300 K, and falls to 8.86 μΩ cm at 77 K, where that formula errs high. Half of the resistivity at 77 K comes from phonons under 11.6 meV.", "The mean free path, weighted by the current, is 2.55 nm. That is so short that a real crystal's resistivity would begin to saturate, below this value. A square wire 8 nm wide along c, the best of three directions at right angles, would have 47.6 μΩ cm, if its walls scatter every electron diffusely. Wires in other directions may differ: in our two tests on cubic metals, they gave up to 7% more in NiAl, and about twice as much in ReO₃.", "By Drude's formula, the resistivity is scaled from the plasma energy on the Fermi surface's mesh to the converged one. The mean free path isn't scaled, and its change with the mesh isn't given. With an eighth of the points on the mesh for the Fermi surface, the resistivity comes out 6% lower, and changes by up to 6% along single directions, and the wire's differs by 14%. That is usually mostly the coarser mesh's own error, and no error bar. The full mesh's density of states is within 3% of the converged one. There were 3 runs, in which the phonons' mesh, the k-points and the Fermi surface's mesh stood for supercells of the following widths. At 13, 39 and 87 Å, some phonons came out imaginary between the calculated wavevectors, and λ was 2.90. At 16, 32 and 95 Å, the interpolated phonons lacked their usual correction, and λ was 0.84. The run at 17, 35 and 96 Å gave this result. Since another run had very soft or imaginary phonons, the crystal may be nearly unstable, and the result is rougher than usual. The usual correction of the interpolated phonons, from a finer mesh of k-points, couldn't be had, so they are interpolated plainly, which can put λ a fifth or more off.", "Spin fluctuations are left out, and if they are strong here they would add to the resistivity. r²SCAN treats the f electrons of Ce as ordinary band electrons, which is wrong where they are nearly localised. Their repulsion, which is left out, makes them heavier and scatters the carriers, so the real resistivity may be several times higher. Spin–orbit coupling is left out, which may matter with Ce.", "The remaining notes are on the crystal's structure and ground state.", "The magnetic order is undecided, since the lowest states are too close to rank with confidence."]}, "run_times": {"this_property": ["r²SCAN single point, 2 runs (6 atoms): 5 s (150 k-points) and 8 s (1,200 k-points) on 4 vCPUs (AMD EPYC).", "r²SCAN relaxation (6 atoms, 441 k-points, 6 steps): 9 s on 4 vCPUs (AMD EPYC).", "r²SCAN DFPT electron–phonon coupling with its ground state, Boltzmann resistivity and Eliashberg equations (6 atoms, 9×9×9 k-mesh, 3×3×3 q-mesh, 20×20×20 fine k- and q-mesh): 18 min on 60 vCPUs (Intel Xeon).", "r²SCAN DFPT electron–phonon coupling with its ground state, Boltzmann resistivity and Eliashberg equations, 2 runs (6 atoms): 64 min (288 k-points, 36-point q-mesh, 7,776-point fine k- and q-mesh) and 3.6 h (8×8×8 k-mesh, 4×4×4 q-mesh, 22×22×22 fine k- and q-mesh) on 60 vCPUs (Intel Xeon).", "Together these used 295 vCPU-hours."]}}